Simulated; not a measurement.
{"formula": "PrLuO3", "space_group": "Pnma", "property": "relaxed structure and formation energy", "method": {"name": "r²SCAN", "program": "our DFT code", "known_error": "On compounds of trivalent lanthanides with 4f in the core in our tests, it missed measured volumes by 1.5% and five formation enthalpies by 0.1 eV per atom on average. Its competing phases and elements may have used any of our builds. Put on one zero, their energies agreed within 0.13 meV per atom in nine of ten, but about one magnetic run in fifty ended in another state."}, "notes": ["A learned potential took the relaxation's first steps, and DFT finished it. No distortion of lower symmetry was looked for, except any that an order of spins or orbitals brings, so the crystal may be unstable against one.", "The hull is built from a list of measured and predicted phases of these elements, in the same method. Most of those were relaxed by a learned potential and then loosely by DFT, which in a few left the potential's cell as it was.", "A label such as O1 counts that element's sites, in the structure's order.", "The formation energy is relative to double hcp Pr, hcp Lu (ferromagnetic in r²SCAN, unlike the real metal; the moments lower that metal by about 25 meV per Lu atom) and O₂ molecules.", "Our list of phases has no other structure of this formula, so none was compared.", "Pr is calculated as trivalent, with its 4f electrons held in the core, so their moment and levels are left out. Its PAW file is pslibrary's, regenerated with an added f projector that was set by agreement with VASP.", "Holding 4f in the core leaves false steps in formation energy from one lanthanide to the next. In our tests against measurement, and relative to La₂O₃, the sesquioxides in plain r²SCAN are bound too weakly by 0.4 eV for each Pr, 0.25 for Nd and 0.1 for Sm, and too strongly by up to 0.1 for Tb to Er and 0.2 for Tm. Gd's and Lu's, with 4f in the valence, are 0.15 and 0.2 too weak on that scale. The steps are smaller in alloys. The energy above the hull mostly cancels these steps. A frozen 4f shell overstates the lanthanides' contraction. In our r²SCAN tests against measured cells, insulators' volumes were typically 2% too large with Pr or Nd and 1 to 2% too small with Dy to Tm, against 0.5% too large with Y, La or Lu. Pr's filled 4f level can really lie above the anions' bands, and narrow the gap greatly. Pr₂O₃'s measured optical gap is 3.9 eV (quoted by Boust et al., arXiv:2110.00400), while in our test HSE06 gave 5.3 with Pr's 4f shell frozen.", "The gap in r²SCAN is usually too narrow, unless a real 4f level lies inside it."], "values": {"formation_energy_eV_per_atom": -3.712, "energy_above_hull_meV_per_atom": 0, "band_gap_eV": 4.98, "gap_is_direct": false, "least_direct_gap_eV": 5.01, "density_g_per_cm3": 8.37, "volume_Å3_per_atom": 14.43, "magnetic_order_without_4f_moments": "none", "dimensions_of_bonding": 3, "is_polar": false, "nearest_neighbours_Å": {"Lu–O": 2.19, "Pr–O": 2.36}, "neighbours": {"Pr": "8 O (6 at 2.36 to 2.70 and 2 at 3.03 Å) [1 more O at 3.56 Å]", "Lu": "6 O (2 at 2.19, 2 at 2.21 and 2 at 2.23 Å) [LuO₆ octahedron, angles 87 to 93°]", "O1": "2 Lu at 2.23 Å and 2 Pr at 2.36 and 2.49 Å", "O2": "2 Lu at 2.19 and 2.21 Å and 3 Pr (1 at 2.38, 1 at 2.70 and 1 at 3.03 Å)"}, "shortest_distances_of_other_pairs_Å": {"Pr–Lu": 3.39}, "lowest_mixture_of_other_formulas": [{"formula": "Pr3LuO6", "space_group": "R-3", "share_of_atoms": 0.667, "formation_energy_eV_per_atom": -3.635, "structure_is_by_analogy": true}, {"formula": "Lu2O3", "space_group": "Ia-3", "share_of_atoms": 0.333, "formation_energy_eV_per_atom": -3.86, "structure_is_from": "the Materials Project"}], "energy_above_that_mixture_meV_per_atom": -2}, "structure": {"cell": {"a": 6.007, "b": 8.342, "c": 5.759}, "sites": [["Pr", "4c", 0.0555, 0.25, 0.482], ["Lu", "4a", 0, 0, 0], ["O", "4c", 0.4463, 0.25, 0.6249], ["O", "8d", 0.1967, 0.5664, 0.6943]], "relaxed_in": "r²SCAN", "before_relaxation": {"source": "a calculated one from the Materials Project", "space_group": "Pnma", "cell": {"a": 5.967, "b": 8.282, "c": 5.733}, "sites": [["Pr", "4c", 0.0548, 0.25, 0.4834], ["Lu", "4a", 0, 0, 0], ["O", "4c", 0.4487, 0.25, 0.6212], ["O", "8d", 0.1965, 0.564, 0.6943]]}}, "notes_on_the_results": {"notes": ["Through its 8 O, Pr shares faces with 2 Lu, edges with 4 Pr and 4 Lu, and corners with 6 Pr and 2 Lu. Through its 6 O, Lu shares faces with 2 Pr, edges with 4 Pr, and corners with 2 Pr and 6 Lu (Lu–O–Lu 139 to 142°).", "The relaxed crystal is itself among the listed phases, one from the Materials Project, and the Materials Project or the COD lists a sample in its space group.", "No moments survive from a start with parallel spins.", "The band gap is indirect, from Γ to the zone-boundary point k = (0, 0.5, 0.5). The least direct gap lies at Γ. Here k is in the reciprocal axes of the conventional cell."]}, "run_times": {"relaxation_and_ground_state": ["The learned potential PET-OMat, first guess at the structure, which DFT may not use (20 atoms): 7 s on 4 vCPUs (Intel Xeon).", "Our DFT code, r²SCAN single point, 2 runs (20 atoms): 19 s (36 k-points, spin-polarised) and 20 s (144 k-points) on 4 vCPUs (AMD EPYC).", "Our DFT code, r²SCAN relaxation (20 atoms, 36 k-points, 6 steps): 26 s on 4 vCPUs (AMD EPYC).", "Our DFT code, r²SCAN single point with band energies, 2 runs (20 atoms, 36 k-points): 11 s (bands at 40 k-points) and 13 s (bands at 72 k-points) on 16 vCPUs (AMD EPYC).", "Together these used 11 vCPU-minutes."]}}